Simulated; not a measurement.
{"formula": "Sr2NiCu3", "space_group": "Fmmm", "property": "plasma frequency and Fermi velocity", "method": {"name": "r²SCAN", "program": "The DFT code and BoltzTraP2 26.3.1", "known_error": "In our tests on 28 metals, its plasma frequencies missed the measured ones by 13% in the median and were mostly too high, most of all in the magnets Fe and FeSn, at 1.7 and 2.6 times the measured."}, "notes": ["BoltzTraP2 interpolated the bands from 7406 irreducible k-points. The sums over the Fermi surface are at 300 K, without spin–orbit coupling. The plasma frequency is Drude's, unscreened. All electrons are taken to have one mean free path λ, which isn't calculated. Correlations that make electrons heavier are left out."], "values": {"plasma_frequency_eV": 3.96, "rms_fermi_velocity_1e5_m_per_s": 5.29, "resistivity_times_mean_free_path_1e-16_ohm_m2": 17.7, "lowest_plasma_frequency_eV": 3.67, "highest_plasma_frequency_eV": 4.21, "resistivity_times_mean_free_path_along_best_axis_1e-16_ohm_m2": 15.0, "resistivity_times_mean_free_path_along_worst_axis_1e-16_ohm_m2": 24.7}, "structure": {"cell": {"a": 8.328, "b": 8.564, "c": 14.409}, "sites": [["Sr", "8f", 0.25, 0.25, 0.25], ["Sr", "8h", 0, 0.2489, 0], ["Ni", "8i", 0, 0, 0.1661], ["Cu", "8i", 0, 0, 0.3307], ["Cu", "16n", 0.2467, 0, 0.0845]], "relaxed_in": "r²SCAN", "starting_structure": "a calculated one from the Alexandria database"}, "ground_state": {"method": "r²SCAN", "program": "dft", "energy_above_hull_meV_per_atom": 70, "magnetic_order": "none"}, "notes_on_the_results": {"notes": ["The plasma frequency is 4.21 eV along a, 3.99 along c and 3.67 along b, with a root mean square of 3.96. On their own k-mesh, these sums have 0.46 states per eV and atom at the Fermi level.", "The resistivity times λ is 15.0 × 10⁻¹⁶ Ω m² along a, 16.1 along c and 24.7 along b, with a harmonic mean of 17.7."]}, "run_times": {"this_property": ["r²SCAN single point with band energies, 23 runs (12 atoms, 192 k-points): from 7 s (bands at 62 k-points) to 67 s (bands at 823 k-points) on 16 vCPUs, summing to 12 min.", "BoltzTraP2, band interpolation and Boltzmann transport, 5 runs (12 atoms, 5 bands): from 6 s (62 irreducible k-points) to 70 s (2,657 irreducible k-points) on 4 vCPUs (AMD EPYC), summing to 1.7 min.", "BoltzTraP2, band interpolation and Boltzmann transport (12 atoms, 5 bands, 7,406 irreducible k-points): 2.0 min on 32 vCPUs (AMD EPYC).", "Together these used 4.4 vCPU-hours."]}}